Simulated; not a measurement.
{"formula": "RbLiMg2Cl6", "space_group": "C2/c", "property": "spin–orbit splittings at the band edges", "method": {"name": "r²SCAN with spin–orbit coupling", "program": "dft", "known_error": "In our tests on 11 semiconductors with no atom heavier than tellurium, r²SCAN's split-off energies were typically 5% under the measured ones (in Carrier and Wei, arXiv:cond-mat/0403409), while its gaps are usually too narrow, and its spin splittings have had only one test against measurement (Sakano et al., arXiv:1205.3005)."}, "notes": ["The bands, and so the gap, were made self-consistent with spin–orbit coupling, with no atom moved.", "The crystal has an inversion, which with time reversal keeps every level twofold, so no band's spins are split.", "Coordinates of k are in the reciprocal axes of the conventional cell.", "The remaining notes are on the crystal's structure and ground state.", "The gap of a halide in r²SCAN+rVV10 is typically 25 to 35% too narrow, by our tests."], "caution": "The crystal's structure or ground state is in some doubt; see the notes after the results.", "structure": {"cell": {"a": 13.52, "b": 11.972, "c": 7.582, "beta": 113.23}, "sites": [["Rb", "4e", 0, 0.1656, 0.25], ["Li", "4e", 0, 0.8227, 0.25], ["Mg", "8f", 0.1935, 0.4336, 0.1821], ["Cl", "8f", 0.1213, 0.2729, 0.0121], ["Cl", "8f", 0.1199, 0.0587, 0.6737], ["Cl", "8f", 0.1382, 0.4211, 0.4478]], "relaxed_in": "r²SCAN+rVV10", "starting_structure": "a calculated one from the Alexandria database"}, "values": {"r²SCAN_gap_without_the_coupling_eV": 5.62, "r²SCAN_gap_with_the_coupling_eV": 5.62, "valence_top_at": "zone-boundary point k = (1, 0, 0)", "conduction_bottom_at": "Γ", "valence_spin_splitting_meV": 0, "valence_spin_splitting_coefficient_α_eV_Å": 0, "conduction_spin_splitting_meV": 0, "conduction_spin_splitting_coefficient_α_eV_Å": 0}, "ground_state": {"method": "r²SCAN+rVV10", "program": "dft", "energy_above_hull_meV_per_atom": 110, "magnetic_order": "none"}, "notes_on_the_results": {"notes": ["Without the coupling, neither edge is a threefold level that lies clear of the other bands, so no split-off energy is given.", "The remaining notes are on the crystal's structure and ground state.", "The crystal's relaxation moved far from the starting structure."]}, "run_times": {"this_property": ["r²SCAN single point (20 atoms, 18 k-points): 20 s on 4 vCPUs (Intel Xeon).", "r²SCAN single point (20 atoms, 75 k-points): 10 s on 16 vCPUs (Intel Xeon).", "r²SCAN single point with band energies (20 atoms, 18 k-points, bands at 66 k-points): 21 s on 16 vCPUs (Intel Xeon).", "r²SCAN single point with band energies (20 atoms, 18 k-points, bands at 10 k-points): 26 s on 4 vCPUs (Intel Xeon).", "r²SCAN+SOC single point with band energies (20 atoms, 18 k-points, with a search for the band edges over many further k-points): 29 s on 16 vCPUs (Intel Xeon).", "Together these used 19 vCPU-minutes."]}}